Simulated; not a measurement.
{"step": "Al(N(CH3)2)F* → Al(N(CH3)2)* + F*", "face": "RuAl(110)", "about": "Part of a network of reactions for the thermal atomic layer deposition of RuAl on itself. The slab was cut from the crystal at rev-vdW-DF2's lattice (a = 2.993 Å), and is 6.3 Å thick, with its lowest 50% of atoms held and Al and Ru outermost. In rev-vdW-DF2 its surface energy is 42% above that of the lowest face that was tried, (100), at chemical potentials midway between those of the film's equilibria with its two neighbouring solids. In rev-vdW-DF2's tests of this slab with Cl, CO and an adatom, a finer k-mesh than the energies' moved an energy of adsorption by up to 0.007 eV (0.4%), a wider cell (where the site was the same) by 0.01 eV (0.6%), and more held layers by 0.05 eV (2.7%), where the percentages are of those energies' mean size. The clean slab has no moment in rev-vdW-DF2, but r²SCAN+rVV10 has a magnetic state that is 1 meV an atom lower, which isn't used.", "method": "Plane-wave PAW DFT in our DFT code. rev-vdW-DF2 made the structures and vibrations, from starts that learned potentials proposed, and r²SCAN+rVV10, optB88-vdW and RPBE are single points on those structures. optB88-vdW is close kin to rev-vdW-DF2, so their agreement shows little, and RPBE has no dispersion, so it binds large fragments too weakly. A star marks what is adsorbed. Each fragment is alone in its cell on a clean face, where a film that grows is crowded and rough. Energies are electronic, with no zero-point energy unless they say so. The slab is Al32Ru32, with its lowest 32 atoms held, in a cell of 1.01 nm² by 25 Å, with a dipole correction. Its k-mesh is 2×2 shifted for structures and 3×3 for energies, which are extrapolated from a Gaussian smearing of 0.2 eV. Each energy had a search for lower electronic states. rev-vdW-DF2's also tested for a magnet, and the other methods have spin only where it found one. Wavenumbers are with the slab held still, so by the reduced mass the stretch of a bond to one of its atoms is too low, by up to about half where that atom is much the lighter. Reactants and products are each at their lowest found, and apart, from runs that aren't among those timed here. Atoms count as bonded within 1.22 times the sum of their covalent radii plus 0.1 Å, and hollows of different stacking aren't told apart.", "search": "The learned potential PET-MAD began 18 scans and 40 guesses with the bonds half made, and refined the lowest, which it also tried at 24 other places. Another learned potential climbed from 32 copies of the lowest tops. DFT tried 3 of the lowest paths, and a lower one may exist. Moves between sites and conformers are taken to be faster than the step. One calculator jumped between all these structures, which is the likely cause of any warning on its trajectory's energy.", "known_errors": ["Against 15 barriers of small molecules on Ru, Rh, Ir and NiAl, derived from measurements (three are those of functionals that match molecular beams, one of them RPBE), the mean absolute error was 0.41 eV (46% of the mean size) in rev-vdW-DF2, 0.50 (55%) in r²SCAN+rVV10, 0.35 (39%) in optB88-vdW and 0.16 (18%) in RPBE. On average rev-vdW-DF2 put the 7 from the gas 0.56 eV (77%) too low, the 5 splittings on the surface 0.29 eV (31%) too low and the 3 recombinations 0.28 eV (22%) too high. In rev-vdW-DF2, 29 differences between them of over 0.2 eV (0.87 on average) were 58% off, and 86% had the right sign. So rev-vdW-DF2 missed our pass mark (0.2 eV and 25%, with differences under 50% off and 85% right in sign). RPBE met it. Trends between faces are barely tested. No measured case had a halogen, a precursor or a large ligand, or was on Mo or a silicide.", "In all 26 whole reactions that were checked against tabulated enthalpies (of metal halides, carbonyls and RuO₄), all four methods put the way from the gaseous precursor to the film too far uphill, by a mean 1.6 to 1.9 eV a molecule (47% to 57% of the mean size). Their spread doesn't show this error, and how it's shared among the steps is unknown.", "A random 162 steps were searched again on PET-MAD alone, about three times as hard and from another seed. In rev-vdW-DF2 its top was over 0.1 eV lower (about 14% of a typical barrier) in 24, and that much higher in 11. Only 10 of the lower ones were converged saddles that lead to the products, and those were at most 0.5 eV lower.", "As a test of the program alone, VASP made r²SCAN+rVV10 single points on the same structures for 1099 steps of smaller fragments without spin. Its barriers differed from our DFT code's by a mean 0.004 eV (0.6% of their mean size), and by at most 0.03."], "outcome": "The top is a saddle that was converged on DFT's forces, with a negative curvature along its mode. DFT relaxations from its two sides gave the structures before and after it. Those could stop at 0.05 eV/Å, so either may be a shelf and no true minimum.", "top_above_the_reactants_eV": {"rev-vdW-DF2": 0.94, "r²SCAN+rVV10": 0.96, "optB88-vdW": 0.92, "RPBE": 0.7, "range": "0.26 eV, 30% of their mean size (0.04 eV without RPBE)"}, "reaction_energy_eV": {"rev-vdW-DF2": 0.95, "r²SCAN+rVV10": 1.03, "optB88-vdW": 0.93, "RPBE": 0.72, "range": "0.31 eV, 34% of their mean size (0.10 eV without RPBE)", "signs": "agree"}, "rates": {"about": "By transition-state theory, at kT/h over the highest in free energy of the top and the two sides, with no tunnelling, diffusion or count of equivalent paths. Where two fragments meet, a constant is per site, and is to be multiplied by both coverages. The adsorbate's atoms vibrate harmonically on a rigid slab, with imaginary modes and those under 50 cm⁻¹ raised to that, which understates the entropy of what is loosely bound.", "°C": [200, 300, 400], "forward": {"rev-vdW-DF2_zero_point_change_to_the_top_eV": -0.05, "rev-vdW-DF2_prefactor_over_the_top_at_300_°C_per_s": "4.0e+13", "log10_rate_constant_per_s": {"rev-vdW-DF2": [4.0, 5.7, 6.9], "r²SCAN+rVV10": [3.5, 5.4, 6.8], "optB88-vdW": [4.3, 5.9, 7.1], "RPBE": [6.6, 7.9, 8.8], "range": [3.1, 2.5, 2.0], "range_without_RPBE": [0.8, 0.5, 0.3]}}, "backward": {"rev-vdW-DF2_zero_point_change_to_the_top_eV": 0.0, "rev-vdW-DF2_prefactor_over_the_top_at_300_°C_per_s": "3.6e+12", "log10_rate_constant_per_s": {"rev-vdW-DF2": [12.6, 12.6, 12.6], "r²SCAN+rVV10": [13.0, 13.1, 13.1], "optB88-vdW": [12.7, 12.7, 12.7], "RPBE": [12.8, 12.8, 12.8], "range": [0.4, 0.5, 0.5], "range_without_RPBE": [0.4, 0.5, 0.5]}}}, "in_rev-vdW-DF2": {"apart": {"Al(N(CH3)2)F*": "Al to 2 Al and 2 Ru; N to 1 Ru", "Al(N(CH3)2)*": "Al to 2 Al and 2 Ru", "F*": "F to 2 Al"}, "along_the_path": {"before": {"eV_against_the_top_on_the_structures_mesh": -0.5, "parting_Al1–F11_Å": 1.81, "bonded": "Al to 2 Al and 2 Ru; F to 1 Al"}, "top": {"eV_against_the_top_on_the_structures_mesh": 0.0, "parting_Al1–F11_Å": 2.88, "bonded": "Al to 2 Al and 2 Ru; F to 1 Al"}, "after": {"eV_against_the_top_on_the_structures_mesh": 0.0, "parting_Al1–F11_Å": 3.03, "bonded": "Al to 2 Al and 2 Ru; F to 1 Al"}}, "at_the_top": {"bonds_to_the_slab_Å": {"Al1–Ru(s)": [2.47, 2.47], "Al1–Al(s)": [2.77, 2.82], "F11–Al(s)": [1.79]}, "own_bonds_Å": {"Al1–N6": 1.79, "C2–N6": 1.45, "N6–C7": 1.45}, "bader_charge_e": 0.22, "bader_charges_e": {"Al1": 1.78, "C2": 0.35, "N6": -1.4, "C7": 0.35, "F11": -0.87}, "work_function_eV": {"clean": 4.91, "with_it": 4.54}, "d_band_centre_of_the_bonded_atoms_when_clean_eV": -0.83, "largest_move_of_a_slab_atom_Å": 0.14, "wavenumbers_cm-1": "32i 42 49 54 70 129 149 172 188 226 246 280 375 432 642 969 1053 1069 1111 1156 1254 1398 1416 1420 1431 1445 1466 2871 2877 2904 2914 2970 3010", "structure_Å": "Al1 0.00 0.00 1.89; C2 -0.95 0.39 4.58; H3 -0.52 1.13 5.28; H4 -1.39 -0.43 5.18; H5 -1.76 0.88 4.02; N6 0.07 -0.11 3.67; C7 1.17 -0.76 4.35; H8 0.83 -1.63 4.94; H9 1.68 -0.07 5.05; H10 1.92 -1.12 3.63; F11 -2.37 1.61 1.64; Al(s) -1.68 1.19 0.04; Al(s) 1.69 -1.19 -0.03; Ru(s) -0.93 -1.29 0.00; Ru(s) 0.91 1.32 0.01"}}, "notes": ["In r²SCAN+rVV10 the top lies below the reactants or the products, so the barrier is only the rise to the higher of those."], "run_times": ["a search for a fragment's poses with the learned potential PET-MAD (75 atoms): 478 s on 16 vCPUs (AMD EPYC).", "a search for a step's saddles with the learned potential PET-MAD (75 atoms): 413 s on 16 vCPUs (AMD EPYC).", "rev-vdW-DF2 search for a saddle and its ends in our DFT code, with the learned potential PET-MAD choosing the steps, 2 runs (75 atoms): 186 to 1,598 s each on 16 vCPUs (AMD EPYC, Intel Xeon).", "rev-vdW-DF2 relaxation of a slab in our DFT code (64 atoms): 22 s on 16 vCPUs (AMD EPYC).", "rev-vdW-DF2 single point on a slab in our DFT code, with a search for lower electronic states, 3 runs (64 to 75 atoms): 15 to 615 s each on 16 vCPUs (AMD EPYC, Intel Xeon).", "r²SCAN+rVV10 single point on a slab in our DFT code, with a search for lower electronic states, 2 runs (64 to 75 atoms): 202 to 210 s each on 16 vCPUs (Intel Xeon).", "optB88-vdW single point on a slab in our DFT code, with a search for lower electronic states, 2 runs (64 to 75 atoms): 29 to 47 s each on 16 vCPUs (AMD EPYC).", "RPBE single point on a slab in our DFT code, with a search for lower electronic states, 2 runs (64 to 75 atoms): 24 to 37 s each on 16 vCPUs (AMD EPYC, Intel Xeon).", "searches for saddles and their ends with a learned potential, and not DFT (75 atoms): 35 s on one shared H100.", "rev-vdW-DF2 force constants of an adsorbate by finite differences in our DFT code, 2 runs (75 atoms): 547 to 1,058 s each on 16 vCPUs (Intel Xeon)."]}